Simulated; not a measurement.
{"formula": "Cs2NaDyBr6", "space_group": "Fm-3m", "property": "refractive index and optical absorption", "method": {"name": "r²SCAN+rVV10 by independent particles, moved to HSE06's gap, without excitons, local fields, phonons or spin–orbit coupling", "program": "our DFT code", "known_error": "We have no test with 4f electrons held in the core, and in our tests on 54 other crystals with direct gaps over 1.2 eV, it missed the refractive index measured below the gap by 3% on average."}, "notes": ["The 4f electrons of Dy are held in the core, so every transition from or to them is missing, and the real crystal can absorb light below these onsets.", "The onsets rest on HSE06's gap, which is too narrow in such halides, and leave out excitons, which lower a real edge and so take back part of that error. In our tests on five, that gap lay from 1.5 eV under the measured edge of absorption to 0.3 above it.", "The remaining notes are on the crystal's structure and ground state.", "Dy is calculated as trivalent, with its 4f electrons held in the core, so their moment and levels are left out. Its PAW file is pslibrary's, regenerated with an added f projector that was set by agreement with VASP.", "The gap in r²SCAN+rVV10 is usually too narrow, but the 4f levels that are left out, above all Pr's and Tb's, can really lie inside a wide gap, and make the real one narrower still."], "structure": {"cell": {"a": 11.203}, "sites": [["Cs", "8c", 0.25, 0.25, 0.25], ["Na", "4a", 0, 0, 0], ["Dy", "4b", 0.5, 0.5, 0.5], ["Br", "24e", 0.2534, 0, 0]], "relaxed_in": "r²SCAN+rVV10", "starting_structure": "a calculated one from the Open Quantum Materials Database"}, "values": {"refractive_index_at_long_wavelengths": 1.76, "electronic_permittivity": 3.09, "refractive_index_at_589_nm": 1.79, "abbe_number": 33, "onset_of_direct_absorption_at_1_per_μm_eV": 5.71, "onset_above_band_gap_eV": 0.18, "onset_of_direct_absorption_at_10_per_μm_eV": 5.87, "direct_absorption_at_589_nm_per_μm": 0, "efficiency_of_an_ideal_solar_cell_0.5_μm_thick_by_direct_absorption_percent": 0.0}, "ground_state": {"method": "r²SCAN+rVV10", "program": "our DFT code", "energy_above_hull_meV_per_atom": 0, "magnetic_order_without_4f_moments": "none"}, "notes_on_the_results": {"notes": ["Every transition is moved up by 0.73 eV, which makes the least direct gap 5.54 eV, as in HSE06. That is also its band gap.", "The transition across r²SCAN+rVV10's least direct gap, at Γ, is forbidden or nearly so: its Kane energy 2|p|²/m is under 0.01 eV. The first transition at that point whose mean Kane energy is 1 eV or more lies 0.24 eV higher.", "Up to 13 eV, the mean ε₂, smoothed by 0.1 eV, has peaks of 4.5 at 6.2 eV, 5.2 at 8.6 eV, 4.5 at 9.4 eV and 2.8 at 11.9 eV."]}, "run_times": {"this_property": ["Our DFT code, HSE06 single point with band energies (10 atoms, 16 k-points, bands at 2 k-points): 38 s on 16 vCPUs (Intel Xeon).", "Our DFT code, r²SCAN+rVV10 single point with independent-particle optics (10 atoms, 4×4×4 k-mesh, 106 bands, k·p interpolation between the k-points): 57 s on 4 vCPUs (Intel Xeon).", "Our DFT code, r²SCAN+rVV10 single point with independent-particle optics (10 atoms, 4×4×4 k-mesh, 1 k-point for the optics, 38 empty bands): 37 s on 4 vCPUs (Intel Xeon).", "Together these used 16 vCPU-minutes."]}}